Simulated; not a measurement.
{"material": "β-Al₀.₂₅Ga₁.₇₅O₃/β-Al₀.₅In₀.₂₅Ga₁.₂₅O₃ on β-Al₀.₂₅Ga₁.₇₅O₃(010)", "family": "junctions of β-Ga₂O₃'s alloys", "design": {"substrate": "beta-Al0.25Ga1.75O3", "face": "010", "first": "beta-Al0.25Ga1.75O3", "second": "beta-Al0.5In0.25Ga1.25O3"}, "junction": "β-Al₀.₂₅Ga₁.₇₅O₃/β-Al₀.₅In₀.₂₅Ga₁.₂₅O₃ on β-Al₀.₂₅Ga₁.₇₅O₃(010)", "structure": "β-gallia", "substrate": "β-Al₀.₂₅Ga₁.₇₅O₃", "face": "(010)", "method": {"program": "dft", "version": "0.2.0 for most permittivities and relaxations of superlattices", "settings": "PAW at 520 eV. Each layer is relaxed in r²SCAN as a strained bulk crystal. Its band edges are those of a dielectric-dependent hybrid, which is PBE0 with its share of exact exchange set once to the inverse of the layer's electronic permittivity in r²SCAN. r²SCAN adds the shifts from a finer k-mesh and from spin–orbit coupling. The potentials at the atoms of an r²SCAN superlattice line up the two layers, whose middles are held while the interfaces relax, and the barriers are the mean of its two interfaces'."}, "check_against_measurements": {"summary": "The barrier for electrons was compared with 10 measured junctions of β-(Al,Ga)₂O₃ on β-Ga₂O₃ (Bhuiyan et al., 2020, 2021 and 2023; Wakabayashi et al., 2018), each a valence offset from photoemission plus measured gaps, with up to 52% Al, which was rounded to eighths. Its mean error was 0.07 eV in a value and 0.12 eV in a change between two junctions, but nine of the ten come from one laboratory and are uncertain by 0.15 to 0.2 eV, and four are on (100), which isn't offered here since its calculated value depends by up to 0.2 eV on where the alloy's cell is cut. The barrier for holes, on which the type of alignment rests, failed its check, and the face's effect, alloys with In or more Al, other substrates and the gaps are unchecked.", "properties": {"barrier for electrons": {"bar": "met", "least_change_taken_as_resolved": "0.2 eV"}}, "failed": {"barrier for holes": "an error in a change of 0.133 eV, against a bar of 0.06 and 0.125 for predicting no change"}}, "warnings": "An alloy is one small ordered cell, the interfaces are undoped, and the atoms don't vibrate. Whether a layer could be grown, or would relax its strain, separate or take another structure, is untested.", "definitions": "The barrier for electrons is the second layer's conduction edge less the first's, and that for holes is the first's valence edge less the second's. Of the four methods, the last is the result, and the only one that the check against measurements speaks of. The substrate only sets the lattice in the plane. Strain is positive under tension, against a lattice that in an alloy is interpolated linearly between calculated ones.", "barriers_from_the_first_layer_into_the_second_eV": {"r²SCAN": {"electrons": -0.006, "holes": -0.132}, "HSE06": {"electrons": -0.037, "holes": -0.137}, "dielectric-dependent hybrid": {"electrons": -0.017, "holes": -0.099}, "that hybrid with spin–orbit coupling": {"electrons": -0.017, "holes": -0.098}}, "calculated_alignment": "between straddling and staggered, as one barrier is under 0.1 eV", "layers": [{"material": "β-Al₀.₂₅Ga₁.₇₅O₃", "is_an_ordered_model_of_an_alloy": true, "strains_along_the_cell_vectors_in_the_plane_percent": [0.0, 0.0], "principal_strains_in_the_plane_percent": [0.0, 0.0], "strain_along_the_growth_percent": -0.18, "mean_bonds_A": {"Al–O": 1.942, "Ga–O": 1.993, "Ga–O in tetrahedra": 1.843}, "electronic_permittivity_r2scan": 3.66, "share_of_exact_exchange": 0.273, "orbitals_of_the_edges_r2scan": {"valence": {"O 2p": 0.985, "Ga 4p": 0.005, "Ga 3d": 0.006}, "conduction": {"O 2s": 0.314, "O 2p": 0.026, "Al 3s": 0.039, "Ga 4s": 0.607, "Ga 4p": 0.013}}, "gap_eV": {"r²SCAN": 3.211, "HSE06": 4.351, "dielectric-dependent hybrid": 5.309, "that hybrid with spin–orbit coupling": 5.31}, "structure_before_relaxing_A": {"symbols": ["O", "O", "O", "O", "O", "O", "O", "O", "O", "O", "O", "O", "Al", "Ga", "Ga", "Ga", "Ga", "Ga", "Ga", "Ga"], "cell": [[5.785, 0.0, 0.0], [-2.9179, 11.843862, 0.0], [0.0, 0.0, 3.023]], "positions": [[0.154896, 1.954237, 0.0], [2.752158, 2.048988, 0.0], [0.039466, 5.874555, 0.0], [2.827633, 5.969306, 0.0], [0.114941, 9.794874, 0.0], [2.712203, 9.889625, 0.0], [4.286583, 0.047375, 1.5115], [1.573892, 3.872943, 1.5115], [4.171153, 3.967694, 1.5115], [-1.304054, 7.876168, 1.5115], [1.293208, 7.970919, 1.5115], [-1.419484, 11.796486, 1.5115], [2.976424, 4.026913, 0.0], [-0.109324, 7.816949, 0.0], [1.349626, 1.895018, 1.5115], [1.517474, 9.948844, 1.5115], [4.336464, 1.065948, 0.0], [-1.469364, 10.777914, 0.0], [-0.010414, 4.855983, 1.5115], [2.877514, 6.987878, 1.5115]]}, "structure_after_relaxing_A": {"symbols": ["O", "O", "O", "O", "O", "O", "O", "O", "O", "O", "O", "O", "Al", "Ga", "Ga", "Ga", "Ga", "Ga", "Ga", "Ga"], "cell": [[5.785, 0.0, 0.0], [-2.9179, 11.843862, 0.0], [0.0, 0.0, 3.017484]], "positions": [[0.157082, 1.990999, 0.0], [2.77587, 2.116999, 0.0], [0.026928, 5.853687, 0.0], [2.831387, 5.894978, 0.0], [0.114387, 9.785463, 0.0], [2.722528, 9.902598, 0.0], [4.29579, 0.057468, 1.508742], [1.608932, 3.893944, 1.508742], [4.114843, 3.992403, 1.508742], [-1.323788, 7.848258, 1.508742], [1.297678, 7.954128, 1.508742], [-1.413045, 11.827394, 1.508742], [2.962351, 4.040322, 0.0], [-0.109235, 7.778723, 0.0], [1.374997, 1.91109, 1.508742], [1.513877, 9.958215, 1.508742], [4.33982, 1.100389, 0.0], [-1.459147, 10.781283, 0.0], [-0.02691, 4.808947, 1.508742], [2.86665, 6.941329, 1.508742]]}}, {"material": "β-Al₀.₅In₀.₂₅Ga₁.₂₅O₃", "is_an_ordered_model_of_an_alloy": true, "strains_along_the_cell_vectors_in_the_plane_percent": [-0.5, -1.02], "principal_strains_in_the_plane_percent": [-1.34, -0.37], "strain_along_the_growth_percent": 0.29, "mean_bonds_A": {"In–O": 2.126, "Ga–O": 1.99, "Al–O": 1.95, "Ga–O in tetrahedra": 1.84}, "electronic_permittivity_r2scan": 3.58, "share_of_exact_exchange": 0.279, "orbitals_of_the_edges_r2scan": {"valence": {"O 2p": 0.983, "Ga 3d": 0.01}, "conduction": {"O 2s": 0.297, "O 2p": 0.066, "In 5s": 0.132, "Ga 4s": 0.417, "Ga 4p": 0.006, "Al 3s": 0.076}}, "gap_eV": {"r²SCAN": 3.073, "HSE06": 4.176, "dielectric-dependent hybrid": 5.193, "that hybrid with spin–orbit coupling": 5.194}, "structure_before_relaxing_A": {"symbols": ["O", "O", "O", "O", "O", "O", "O", "O", "O", "O", "O", "O", "In", "Ga", "Al", "Al", "Ga", "Ga", "Ga", "Ga"], "cell": [[5.785, 0.0, 0.0], [-2.9179, 11.843862, 0.0], [0.0, 0.0, 3.069803]], "positions": [[0.154896, 1.954237, 0.0], [2.752158, 2.048988, 0.0], [0.039466, 5.874555, 0.0], [2.827633, 5.969306, 0.0], [0.114941, 9.794874, 0.0], [2.712203, 9.889625, 0.0], [4.286583, 0.047375, 1.534902], [1.573892, 3.872943, 1.534902], [4.171153, 3.967694, 1.534902], [-1.304054, 7.876168, 1.534902], [1.293208, 7.970919, 1.534902], [-1.419484, 11.796486, 1.534902], [2.976424, 4.026913, 0.0], [-0.109324, 7.816949, 0.0], [1.349626, 1.895018, 1.534902], [1.517474, 9.948844, 1.534902], [4.336464, 1.065948, 0.0], [-1.469364, 10.777914, 0.0], [-0.010414, 4.855983, 1.534902], [2.877514, 6.987878, 1.534902]]}, "structure_after_relaxing_A": {"symbols": ["O", "O", "O", "O", "O", "O", "O", "O", "O", "O", "O", "O", "In", "Ga", "Al", "Al", "Ga", "Ga", "Ga", "Ga"], "cell": [[5.785, 0.0, 0.0], [-2.9179, 11.843862, 0.0], [0.0, 0.0, 3.06286]], "positions": [[0.166501, 1.79591, 0.0], [2.662642, 1.873392, -0.0], [0.095559, 5.942788, 0.0], [2.864087, 6.143735, 0.0], [0.147391, 9.852671, 0.0], [2.654776, 9.911209, -0.0], [4.281964, -0.033539, 1.53143], [1.453389, 3.731628, 1.53143], [4.337313, 3.902423, 1.53143], [-1.253428, 7.962768, 1.53143], [1.307739, 8.093799, 1.53143], [-1.467453, 11.770828, 1.53143], [2.954155, 4.025405, -0.0], [-0.065443, 7.886602, 0.0], [1.286705, 1.766247, 1.53143], [1.49966, 9.991771, 1.53143], [4.305076, 0.985147, -0.0], [-1.495711, 10.758124, -0.0], [0.034602, 4.918531, 1.53143], [2.901472, 7.159181, 1.53143]]}}], "superlattice": {"thicknesses_A": {"β-Al₀.₂₅Ga₁.₇₅O₃": 10.6, "β-Al₀.₅In₀.₂₅Ga₁.₂₅O₃": 10.7}, "atoms_held": [2, 5, 9, 12, 16, 19, 22, 25, 29, 32, 36, 39, 44, 47, 50, 53, 58, 61, 64, 67, 71, 74, 78, 81, 85, 88, 93, 96, 100, 103, 107, 110, 113, 116, 121, 124, 127, 130, 135, 138], "structure_before_relaxing_A": {"symbols": ["O", "O", "O", "O", "O", "O", "O", "O", "O", "O", "O", "O", "O", "O", "O", "O", "O", "O", "O", "O", "O", "O", "O", "O", "O", "O", "O", "O", "O", "O", "O", "O", "O", "O", "O", "O", "O", "O", "O", "O", "O", "O", "Al", "Al", "Al", "Al", "Ga", "Ga", "Ga", "Ga", "Ga", "Ga", "Ga", "Ga", "Ga", "Ga", "Ga", "Ga", "Ga", "Ga", "Ga", "Ga", "Ga", "Ga", "Ga", "Ga", "Ga", "Ga", "Ga", "Ga", "O", "O", "O", "O", "O", "O", "O", "O", "O", "O", "O", "O", "O", "O", "O", "O", "O", "O", "O", "O", "O", "O", "O", "O", "O", "O", "O", "O", "O", "O", "O", "O", "O", "O", "O", "O", "O", "O", "O", "O", "O", "O", "In", "In", "In", "Ga", "Ga", "Ga", "Ga", "Al", "Al", "Al", "Al", "Al", "Al", "Al", "Ga", "Ga", "Ga", "Ga", "Ga", "Ga", "Ga", "Ga", "Ga", "Ga", "Ga", "Ga", "Ga", "Ga"], "cell": [[5.785, 0.0, 0.0], [-2.9179, 11.843862, 0.0], [0.0, 0.0, 21.281204]], "positions": [[0.157082, 1.990999, 0.0], [0.157082, 1.990999, 3.017484], [0.157082, 1.990999, 6.034968], [0.157082, 1.990999, 9.052452], [2.77587, 2.116999, 3.017484], [2.77587, 2.116999, 6.034968], [2.77587, 2.116999, 9.052452], [0.026928, 5.853687, 0.0], [0.026928, 5.853687, 3.017484], [0.026928, 5.853687, 6.034968], [0.026928, 5.853687, 9.052452], [2.831387, 5.894978, 3.017484], [2.831387, 5.894978, 6.034968], [2.831387, 5.894978, 9.052452], [0.114387, 9.785463, 0.0], [0.114387, 9.785463, 3.017484], [0.114387, 9.785463, 6.034968], [0.114387, 9.785463, 9.052452], [2.722528, 9.902598, 3.017484], [2.722528, 9.902598, 6.034968], [2.722528, 9.902598, 9.052452], [4.29579, 0.057468, 1.508742], [4.29579, 0.057468, 4.526226], [4.29579, 0.057468, 7.54371], [1.608932, 3.893944, 1.508742], [1.608932, 3.893944, 4.526226], [1.608932, 3.893944, 7.54371], [1.608932, 3.893944, 10.561194], [4.114843, 3.992403, 1.508742], [4.114843, 3.992403, 4.526226], [4.114843, 3.992403, 7.54371], [-1.323788, 7.848258, 1.508742], [-1.323788, 7.848258, 4.526226], [-1.323788, 7.848258, 7.54371], [-1.323788, 7.848258, 10.561194], [1.297678, 7.954128, 1.508742], [1.297678, 7.954128, 4.526226], [1.297678, 7.954128, 7.54371], [-1.413045, 11.827394, 1.508742], [-1.413045, 11.827394, 4.526226], [-1.413045, 11.827394, 7.54371], [-1.413045, 11.827394, 10.561194], [2.962351, 4.040322, 0.0], [2.962351, 4.040322, 3.017484], [2.962351, 4.040322, 6.034968], [2.962351, 4.040322, 9.052452], [-0.109235, 7.778723, 3.017484], [-0.109235, 7.778723, 6.034968], [-0.109235, 7.778723, 9.052452], [1.374997, 1.91109, 1.508742], [1.374997, 1.91109, 4.526226], [1.374997, 1.91109, 7.54371], [1.513877, 9.958215, 1.508742], [1.513877, 9.958215, 4.526226], [1.513877, 9.958215, 7.54371], [1.513877, 9.958215, 10.561194], [4.33982, 1.100389, 0.0], [4.33982, 1.100389, 3.017484], [4.33982, 1.100389, 6.034968], [4.33982, 1.100389, 9.052452], [-1.459147, 10.781283, 3.017484], [-1.459147, 10.781283, 6.034968], [-1.459147, 10.781283, 9.052452], [-0.02691, 4.808947, 1.508742], [-0.02691, 4.808947, 4.526226], [-0.02691, 4.808947, 7.54371], [2.86665, 6.941329, 1.508742], [2.86665, 6.941329, 4.526226], [2.86665, 6.941329, 7.54371], [2.86665, 6.941329, 10.561194], [0.166501, 1.79591, 12.092624], [0.166501, 1.79591, 15.155484], [0.166501, 1.79591, 18.218344], [2.662642, 1.873392, 12.092624], [2.662642, 1.873392, 15.155484], [2.662642, 1.873392, 18.218344], [2.662642, 1.873392, -0.0], [0.095559, 5.942788, 12.092624], [0.095559, 5.942788, 15.155484], [0.095559, 5.942788, 18.218344], [2.864087, 6.143735, 12.092624], [2.864087, 6.143735, 15.155484], [2.864087, 6.143735, 18.218344], [2.864087, 6.143735, -0.0], [0.147391, 9.852671, 12.092624], [0.147391, 9.852671, 15.155484], [0.147391, 9.852671, 18.218344], [2.654776, 9.911209, 12.092624], [2.654776, 9.911209, 15.155484], [2.654776, 9.911209, 18.218344], [2.654776, 9.911209, -0.0], [1.364064, 11.810323, 10.561194], [1.364064, 11.810323, 13.624054], [1.364064, 11.810323, 16.686914], [1.364064, 11.810323, 19.749774], [1.453389, 3.731628, 13.624054], [1.453389, 3.731628, 16.686914], [1.453389, 3.731628, 19.749774], [4.337313, 3.902423, 10.561194], [4.337313, 3.902423, 13.624054], [4.337313, 3.902423, 16.686914], [4.337313, 3.902423, 19.749774], [-1.253428, 7.962768, 13.624054], [-1.253428, 7.962768, 16.686914], [-1.253428, 7.962768, 19.749774], [1.307739, 8.093799, 10.561194], [1.307739, 8.093799, 13.624054], [1.307739, 8.093799, 16.686914], [1.307739, 8.093799, 19.749774], [-1.467453, 11.770828, 13.624054], [-1.467453, 11.770828, 16.686914], [-1.467453, 11.770828, 19.749774], [2.954155, 4.025405, 12.092624], [2.954155, 4.025405, 15.155484], [2.954155, 4.025405, 18.218344], [-0.065443, 7.886602, 12.092624], [-0.065443, 7.886602, 15.155484], [-0.065443, 7.886602, 18.218344], [-0.065443, 7.886602, -0.0], [1.286705, 1.766247, 10.561194], [1.286705, 1.766247, 13.624054], [1.286705, 1.766247, 16.686914], [1.286705, 1.766247, 19.749774], [1.49966, 9.991771, 13.624054], [1.49966, 9.991771, 16.686914], [1.49966, 9.991771, 19.749774], [4.305076, 0.985147, 12.092624], [4.305076, 0.985147, 15.155484], [4.305076, 0.985147, 18.218344], [-1.495711, 10.758124, 12.092624], [-1.495711, 10.758124, 15.155484], [-1.495711, 10.758124, 18.218344], [-1.495711, 10.758124, -0.0], [0.034602, 4.918531, 10.561194], [0.034602, 4.918531, 13.624054], [0.034602, 4.918531, 16.686914], [0.034602, 4.918531, 19.749774], [2.901472, 7.159181, 13.624054], [2.901472, 7.159181, 16.686914], [2.901472, 7.159181, 19.749774]]}, "structure_after_relaxing_A": {"symbols": ["O", "O", "O", "O", "O", "O", "O", "O", "O", "O", "O", "O", "O", "O", "O", "O", "O", "O", "O", "O", "O", "O", "O", "O", "O", "O", "O", "O", "O", "O", "O", "O", "O", "O", "O", "O", "O", "O", "O", "O", "O", "O", "Al", "Al", "Al", "Al", "Ga", "Ga", "Ga", "Ga", "Ga", "Ga", "Ga", "Ga", "Ga", "Ga", "Ga", "Ga", "Ga", "Ga", "Ga", "Ga", "Ga", "Ga", "Ga", "Ga", "Ga", "Ga", "Ga", "Ga", "O", "O", "O", "O", "O", "O", "O", "O", "O", "O", "O", "O", "O", "O", "O", "O", "O", "O", "O", "O", "O", "O", "O", "O", "O", "O", "O", "O", "O", "O", "O", "O", "O", "O", "O", "O", "O", "O", "O", "O", "O", "O", "In", "In", "In", "Ga", "Ga", "Ga", "Ga", "Al", "Al", "Al", "Al", "Al", "Al", "Al", "Ga", "Ga", "Ga", "Ga", "Ga", "Ga", "Ga", "Ga", "Ga", "Ga", "Ga", "Ga", "Ga", "Ga"], "cell": [[5.785, 0.0, 0.0], [-2.9179, 11.843862, 0.0], [0.0, 0.0, 21.281204]], "positions": [[0.179485, 1.879319, -0.082123], [0.160315, 1.974989, 2.997276], [0.157082, 1.990999, 6.034968], [0.193859, 1.893691, 9.11436], [2.771003, 2.111352, 3.005132], [2.77587, 2.116999, 6.034968], [2.752634, 2.074118, 9.088427], [0.052913, 5.906757, 0.01303], [0.026042, 5.859931, 3.016157], [0.026928, 5.853687, 6.034968], [0.053332, 5.904763, 9.026843], [2.823034, 5.895893, 3.008977], [2.831387, 5.894978, 6.034968], [2.828248, 5.905142, 9.076615], [0.125347, 9.809319, -0.064072], [0.114521, 9.783567, 3.00881], [0.114387, 9.785463, 6.034968], [0.117143, 9.803015, 9.049276], [2.716441, 9.907043, 3.002108], [2.722528, 9.902598, 6.034968], [2.72501, 9.891941, 9.07397], [4.291402, 0.054326, 1.490565], [4.29579, 0.057468, 4.526226], [4.303221, 0.06324, 7.548059], [1.592715, 3.877742, 1.493276], [1.608932, 3.893944, 4.526226], [1.601453, 3.884545, 7.543893], [1.533937, 3.790044, 10.440029], [4.107227, 3.998165, 1.530968], [4.114843, 3.992403, 4.526226], [4.115227, 3.98995, 7.515757], [-1.331482, 7.862312, 1.496778], [-1.323788, 7.848258, 4.526226], [-1.330282, 7.852616, 7.539867], [-1.296374, 7.903107, 10.565231], [1.302679, 7.97303, 1.491329], [1.297678, 7.954128, 4.526226], [1.301318, 7.964833, 7.541144], [-1.419509, 11.794526, 1.486773], [-1.413045, 11.827394, 4.526226], [-1.410811, 11.81379, 7.545527], [-1.438373, 11.819748, 10.582916], [2.941683, 4.012199, 0.052441], [2.957626, 4.03184, 3.029301], [2.962351, 4.040322, 6.034968], [2.944771, 4.013046, 8.987649], [-0.1117, 7.79127, 3.012217], [-0.109235, 7.778723, 6.034968], [-0.104062, 7.82348, 9.039649], [1.355544, 1.87409, 1.465677], [1.374997, 1.91109, 4.526226], [1.362533, 1.884652, 7.566743], [1.527248, 9.96898, 1.469939], [1.513877, 9.958215, 4.526226], [1.519307, 9.970493, 7.552202], [1.525951, 9.974314, 10.603415], [4.324838, 1.062376, -0.049276], [4.335373, 1.0914, 3.005358], [4.33982, 1.100389, 6.034968], [4.335836, 1.09177, 9.073391], [-1.45943, 10.778077, 3.012887], [-1.459147, 10.781283, 6.034968], [-1.463123, 10.787356, 9.069323], [-0.035341, 4.82393, 1.50259], [-0.02691, 4.808947, 4.526226], [-0.031673, 4.819918, 7.544784], [2.863547, 6.937889, 1.493421], [2.86665, 6.941329, 4.526226], [2.862476, 6.941404, 7.547864], [2.882685, 7.033399, 10.541139], [0.182413, 1.863309, 12.097359], [0.166501, 1.79591, 15.155484], [0.167016, 1.843734, 18.221206], [2.679508, 1.901147, 12.093565], [2.662642, 1.873392, 15.155484], [2.674458, 1.89224, 18.216618], [2.75032, 2.068072, -0.055443], [0.046872, 5.875409, 12.063881], [0.095559, 5.942788, 15.155484], [0.050272, 5.884935, 18.253615], [2.838393, 6.120919, 12.125815], [2.864087, 6.143735, 15.155484], [2.836221, 6.120786, 18.190823], [2.820799, 5.909861, -0.041442], [0.131193, 9.826509, 12.136339], [0.147391, 9.852671, 15.155484], [0.139773, 9.834997, 18.231385], [2.694018, 9.909709, 12.170366], [2.654776, 9.911209, 15.155484], [2.65355, 9.930698, 18.20665], [2.686658, 9.912319, -0.096806], [1.368465, 11.874951, 10.571237], [1.366795, 11.815924, 13.621343], [1.364064, 11.810323, 16.686914], [1.360015, 11.818151, 19.746127], [1.474005, 3.738648, 13.60845], [1.453389, 3.731628, 16.686914], [1.525502, 3.785014, 19.868925], [4.217332, 3.953968, 10.345391], [4.333723, 3.885151, 13.602985], [4.337313, 3.902423, 16.686914], [4.206945, 3.960869, 19.964219], [-1.249354, 7.939032, 13.625447], [-1.253428, 7.962768, 16.686914], [-1.292751, 7.892905, 19.750767], [1.293322, 7.997605, 10.571121], [1.299576, 8.081605, 13.627622], [1.307739, 8.093799, 16.686914], [1.308342, 8.045997, 19.741151], [-1.459148, 11.798556, 13.635748], [-1.467453, 11.770828, 16.686914], [-1.436532, 11.824186, 19.73587], [2.985969, 4.038781, 12.030876], [2.954155, 4.025405, 15.155484], [2.980254, 4.03113, 18.270162], [-0.085257, 7.835568, 12.083712], [-0.065443, 7.886602, 15.155484], [-0.07948, 7.844606, 18.235203], [-0.100836, 7.826732, -0.005707], [1.349101, 1.836433, 10.594538], [1.301134, 1.79654, 13.639648], [1.286705, 1.766247, 16.686914], [1.338607, 1.832876, 19.72472], [1.491936, 9.98359, 13.642822], [1.49966, 9.991771, 16.686914], [1.491128, 9.969582, 19.716363], [4.332619, 1.021065, 12.114437], [4.305076, 0.985147, 15.155484], [4.319903, 0.988191, 18.215202], [-1.474173, 10.784689, 12.110797], [-1.495711, 10.758124, 15.155484], [-1.490892, 10.765426, 18.224706], [-1.478604, 10.771876, -0.043522], [0.008526, 4.849351, 10.518186], [0.037616, 4.902614, 13.626033], [0.034602, 4.918531, 16.686914], [0.002408, 4.851815, 19.800214], [2.896601, 7.159222, 13.630392], [2.901472, 7.159181, 16.686914], [2.874057, 7.04318, 19.775192]]}}, "run_times": ["r²SCAN relaxation of a strained layer in the DFT code, 2 runs (20 atoms): 49 to 80 s each on 16 vCPUs (AMD EPYC, Intel Xeon).", "r²SCAN bands and permittivity of a strained layer in the DFT code, 2 runs (20 atoms): 102 to 200 s each on 16 vCPUs (AMD EPYC, Intel Xeon).", "r²SCAN, HSE06, dielectric-dependent hybrid and spin–orbit levels of a strained layer in the DFT code, 2 runs (20 atoms): 98 to 144 s each on 16 vCPUs (AMD EPYC).", "r²SCAN relaxation of the superlattice (140 atoms): 131 s on 16 vCPUs (AMD EPYC)."]}